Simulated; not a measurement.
{"formula": "La2Ta3O8S2", "space_group": "Pnnm", "property": "point defect", "of": {"defect": "O vacancy", "site": ["O", "4g", 0.1332, 0.554, 0]}, "method": {"name": "DD-RSH-CAM supercell at one k-point, with the atoms held where r²SCAN left them after a search in PBEsol, and corrected for its size", "program": "VASP 6.6.1, with our DFT code for the band gap and the permittivities, and pydefect 0.10.1 for the correction", "known_error": "Seven anion vacancies' levels were 0.2 eV from measured ones on average."}, "notes": ["The remaining notes are on the crystal's structure and ground state.", "The gap in r²SCAN is typically 20 to 30% too narrow, by our tests."], "caution": "Some of these results are doubtful; see the notes after them.", "structure": {"cell": {"a": 9.893, "b": 11.83, "c": 7.657}, "sites": [["La", "4g", 0.2055, 0.3353, 0], ["La", "4g", 0.2713, 0.8449, 0], ["Ta", "4e", 0, 0, 0.287], ["Ta", "8h", 0.1365, 0.5809, 0.2502], ["O", "4g", 0.1332, 0.554, 0], ["O", "4g", 0.3493, 0.0498, 0], ["O", "8h", 0.0558, 0.3976, 0.2559], ["O", "8h", 0.1969, 0.9756, 0.2656], ["O", "8h", 0.2129, 0.7226, 0.25], ["S", "4g", 0.0195, 0.1327, 0], ["S", "4g", 0.4822, 0.6536, 0]], "relaxed_in": "r²SCAN", "starting_structure": "a calculated one from the Materials Project"}, "values": {"host_band_gap_eV": 2.34, "stable_charges": null, "transition_levels": [{"charges": "0/-3", "above_valence_band_eV": null, "below_conduction_band_eV": null}, {"charges": "-3/-4", "above_valence_band_eV": null, "below_conduction_band_eV": null}]}, "ground_state": {"method": "r²SCAN", "program": "our DFT code", "energy_above_hull_meV_per_atom": 0, "magnetic_order": "none"}, "notes_on_the_results": {"notes": ["Charges from +2 to −4 were calculated, in a supercell of 120 atoms whose images lie 12.5 Å apart. There, at one mean-value k-point, away from Γ, VASP relaxed 19 defect structures with PBEsol, and then, with r²SCAN, the best at each charge that the defect held. A relaxation stops, often at its first step in the second functional, once it is predicted to gain under 4 meV more in the first or 8 meV in the second, and that gain is counted. One that runs out of steps may have up to 50 meV left. The size correction (after Kumagai and Oba) uses a static permittivity of 17 to 29 by axis. Of three sites it is on the one that is lowest at a charge of 0, by 0.16 and 0.56 eV in PBEsol. Its other charges were started only there, and on another site its levels may differ. Of the five sites that O has, only three were calculated.", "VASP then ran DD-RSH-CAM on five of the defect's structures and on the perfect cell, with the atoms held. Those are the states that were stable in r²SCAN or might become so, and the hybrid hasn't tested any other charge. The valence-band top is the perfect cell's highest level, moved by r²SCAN's step from its k-point to the true top, and the gap of 2.3 eV is DD-RSH-CAM's by our DFT code. These values leave out spin–orbit coupling, which narrows the ground state's gap by 0.02 eV. DD-RSH-CAM's share of exact exchange falls from 100% at short range to 18% at long range, which is the inverse of the crystal's electronic permittivity, and is half way between at 0.4 Å. Where a band edge is made of d levels whose shell isn't full, DD-RSH-CAM's gap can be far too wide: by 1 to 3 eV in the monoxides from MnO to NiO (Liu et al., 2020, J. Phys.: Condens. Matter 32, 015502). In our tests it is 0.7 eV too wide in TiO₂, whose shell is empty, and in LiCoO₂, whose cobalt has no moment, it is 6.5 eV where HSE06 gives 4.2.", "The study in r²SCAN has these doubts. At a charge of −2, but for the move of the conduction-band bottom to HSE06's, electrons are bound hardly more deeply than in the perfect crystal, if at all, and may lie on the host. So that charge isn't counted. A separate search, for the crystal's doping limits, found this defect lower, with a formation energy at the valence-band top of 0.25 eV at a charge of +4 and 1.11 eV at +2, though perhaps on another site. So a stable charge or a level may be missing or wrong here. Whether a charge more negative than 0 is stable isn't known, since that turns on an energy that this method can't give. The hybrid ran only on its structures, so a level beside a charge of −2 isn't settled here either.", "As the Fermi level rises through the gap, the defect's charge seems to go from 0 to −3, then −4. (0/−3) isn't settled, and came out 1.69 eV above the valence-band top and 0.64 eV below the conduction-band bottom. It takes more than one electron at once, but there the charge −1 lies 0.08 eV higher and −2 lies 0.02 eV higher, so near that a negative U isn't shown. (−3/−4) isn't settled, and came out 2.13 eV above the valence-band top and 0.20 eV below the conduction-band bottom. No positive state was found to be stable in the gap.", "Counting from the valence-band top, the study from r²SCAN's energies, in HSE06's gap of 1.8 eV, has (0/−2) at 1.22 eV; (−2/−3) at 1.29 eV; (−3/−4) at 1.72 eV. That puts (0/−2) 0.58 eV, (−2/−3) 0.51 eV and (−3/−4) 0.08 eV below HSE06's conduction-band bottom. Not all of that study's levels are settled.", "At a charge of 0, its 2 nearest Ta (at first 1.94 Å away) move about 0.05 Å inwards. At a charge of −3, with one unpaired electron and 75% of the atoms' spin on two Ta, its 2 nearest Ta (at first 1.94 Å away) move about 0.45 Å inwards. At a charge of −4, its 2 nearest Ta (at first 1.94 Å away) move about 0.5 Å inwards.", "At a charge of −4, DD-RSH-CAM leaves a force of 0.8 eV/Å, net of any in the perfect cell, on an atom, so that state might gain up to some tenths of an eV by relaxing.", "That near the conduction-band bottom, and at so high a charge, (−3/−4) may not lie in the gap at all, given the error of the correction for the cell's size.", "In r²SCAN another spin lay about as low at a charge of −2. The hybrid wasn't run with that spin, so such a charge may be more stable than it seems here."]}, "run_times": {"this_property": ["Our DFT code, r²SCAN DFPT permittivity and Born charges with their ground state (60 atoms, 24 k-points, further k-points of its own for the field's response): 3.2 min on 16 vCPUs (AMD EPYC).", "Our DFT code, RPA@r²SCAN dielectric matrix at one q-point with its ground state (60 atoms, 1 k-point, 3,738 empty bands, 100 eV screening cutoff): 4.5 min on 16 vCPUs (AMD EPYC).", "Our DFT code, DD-RSH-CAM single point (60 atoms, 12 k-points): 9.6 min on 32 vCPUs (AMD EPYC).", "Our DFT code, DD-RSH-CAM's screened stand-in single point with band energies (60 atoms, 12 k-points, bands at 2 k-points): 7.3 min on 32 vCPUs (Intel Xeon).", "Our DFT code, r²SCAN single point (60 atoms, 12 k-points): 35 s on 4 vCPUs (AMD EPYC).", "Our DFT code, HSE06 single point with band energies (60 atoms, 12 k-points, bands at 2 k-points): 12 min on 32 vCPUs (AMD EPYC).", "Our DFT code, r²SCAN single point with band energies (60 atoms, 24 k-points, bands at 4 k-points): 19 s on 16 vCPUs (AMD EPYC).", "Our DFT code, r²SCAN DFPT Γ-point phonons, permittivity and Born charges with their ground state (60 atoms, 24 k-points, further k-points of its own for the field's response): 13 min on 16 vCPUs (Intel Xeon).", "pydefect, finite-size charge corrections, 25 runs: 2 to 5 s each on 4 vCPUs, summing to 67 s.", "Its runs, timed or not, include those on the perfect crystal, and the semilocal search for the defect's structures."]}}